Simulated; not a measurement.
{"formula": "La2CdCoO6", "space_group": "R-3", "property": "magnetic ground state among collinear orders", "method": {"name": "r²SCAN+U (U = 2.3 eV on Co)", "program": "dft", "known_error": "On oxides and halides with a U in our tests, it told rightly whether a magnet has a net moment or is an antiferromagnet in 158 of 184, missed measured ordered moments by 0.3 μB on average, and gave an order to 10 of 11 that really have none. Its competing phases and elements may have used any of our builds. Put on one zero, their energies agreed within 0.13 meV per atom in nine of ten, but about one magnetic run in fifty ended in another state."}, "notes": ["The moments are spins alone, and a site's is that within a sphere whose radius is about 0.4 of its atom's shortest bond.", "In our tests on oxides, the gap in r²SCAN with a U missed measured ones by 0.5 eV on average, and was about as often too wide as too narrow."], "caution": "Some of these results are doubtful; see the notes after them.", "structure": {"cell": {"a": 5.752, "c": 13.309}, "sites": [["La", "6c", 0, 0, 0.2561], ["Cd", "3a", 0, 0, 0], ["Co", "3b", 0, 0, 0.5], ["O", "18f", 0.0384, 0.4334, 0.2477]], "relaxed_in": "r²SCAN+U (U = 2.3 eV on Co)", "starting_structure": "a calculated one from the Alexandria database"}, "values": {"magnetic_order": "antiferromagnetic", "kind_of_order_is_decided_in_this_method": true, "net_moment_μB_per_formula_unit": 0.0, "site_moments_μB": {"Co": [1.07, -1.07]}, "list_of_orders": [{"order": "the ground state's order (spins opposed in all of the Co–Co pairs at 5.54 Å)", "energy_meV_per_magnetic_atom": -3.6}, {"order": "spins opposed in 1/3 of the Co–Co pairs at 5.54 Å", "energy_meV_per_magnetic_atom": -2.2}, {"order": "spins opposed in 2/3 of the Co–Co pairs at 5.54 Å", "energy_meV_per_magnetic_atom": -2.1}, {"order": "parallel spins", "energy_meV_per_magnetic_atom": 0}]}, "ground_state": {"method": "r²SCAN+U", "program": "dft", "energy_above_hull_meV_per_atom": 46}, "notes_on_the_results": {"notes": ["By their coarse meshes of k-points, the list's energies can be several meV off.", "Spins are opposed in all of the Co–Co pairs at 5.54 Å and in none at 5.75 Å. The spins form alternating (001) layers, 4.4 Å apart.", "This is the lowest state found from nine collinear starts. The list's distances and energies, per Co, are from rougher runs with fewer k-points, on the structure relaxed from parallel spins. With the full k-points, and relaxed only where that promised a gain, this state lies 3.5 meV per Co below parallel spins. Relaxing this order promised next to no gain, so its structure is the one to which the parallel start relaxed. The list leaves out the state without moments, which lies at +726.", "The electrons with a U may settle in several states, and this is the lowest that a search found in this cell. A run that starts from free atoms' orbitals, with high parallel spins, ends instead in a metal with moments of 2.5 μB. That lies 66 meV per atom above the lowest state that a search of the orbitals finds, with both on a starting guess that a learned potential had relaxed and DFT hadn't."]}}